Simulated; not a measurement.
{"formula": "U(PO4)(OH)", "space_group": "Cmce", "property": "relaxed structure and formation energy", "method": {"name": "r²SCAN+U (U = 1 eV on uranium)", "program": "dft", "known_error": "On oxides and halides of Ce and uranium in our tests, it missed measured formation enthalpies by 0.04 eV per atom on average."}, "notes": ["The values with spin–orbit coupling rest on a further run, with no atom moved and the spins started along c. All the others leave it out.", "The hull is built from a list of measured and predicted phases of these elements, in the same method. Most of those were relaxed by a learned potential and then loosely by DFT, which in a few left the potential's cell as it was.", "The energies of the metals with a U, and of O₂, F₂ and Cl₂, each have a shift that is fitted to measured formation enthalpies.", "A label such as O1 counts that element's sites, in the structure's order.", "Our list of phases has no other structure of this formula, so none was compared.", "The moments on uranium are the spins alone, without the orbital moment, which opposes the spin and is usually as large or larger. The real moments on uranium, and their order, may be quite different, or they may vanish.", "Uranium has no stable isotope, so this crystal is radioactive.", "Its gap is called direct or indirect in the zone of the magnetic cell, which is twice as large as the crystal's primitive cell and folds its bands.", "The formation energy isn't corrected for spin–orbit coupling.", "In our tests on UO₂, CeO₂ and CeF₃, the gap in r²SCAN+U was about 1 to 3 eV too narrow (against the measured gaps in Chen and Kaltsoyannis, J. Phys. Chem. C 126, 11426, 2022; Lukens et al., Chemical Science, 2023; and Itoh et al., Journal of Luminescence, 2009).", "With spin–orbit coupling a gap in r²SCAN+U is usually too narrow, so it needn't be nearer the real one than the gap without.", "r²SCAN+U can choose the wrong magnetic order, or give one to a crystal that really has none."], "caution": "Some of these results are doubtful; see the notes after them.", "values": {"formation_energy_eV_per_atom": -2.751, "energy_above_hull_meV_per_atom": 0, "band_gap_eV": 1.75, "gap_is_direct": true, "least_direct_gap_eV": 1.75, "density_g_per_cm3": 5.83, "volume_Å3_per_atom": 12.47, "magnetic_order": "antiferromagnetic", "kind_of_order_is_decided_in_this_method": true, "net_moment_μB_per_formula_unit": 0.0, "band_gap_with_spin_orbit_eV": 1.61, "dimensions_of_bonding": 3, "is_polar": false, "nearest_neighbours_Å": {"H–O": 0.97, "P–O": 1.51, "U–O": 2.26}, "neighbours": {"U": "8 O at 2.26 to 2.55 Å", "H": "1 O at 0.97 Å, facing 1 O at 2.44 Å (O–H···O 152°)", "P": "4 O (1 at 1.51, 1 at 1.52 and 2 at 1.56 Å)", "O1": "1 H at 0.97 Å and 2 U at 2.29 and 2.34 Å (U–O–U 114°)", "O2 and O3": "1 P at 1.51 to 1.52 Å and 1 U at 2.26 to 2.37 Å", "O4": "1 P at 1.56 Å and 2 U at 2.32 and 2.55 Å"}, "shortest_distances_of_other_pairs_Å": {"U–U": 3.89}, "lowest_mixture_of_other_formulas": [{"formula": "U2O(PO4)2", "space_group": "Cmce", "share_of_atoms": 0.812, "formation_energy_eV_per_atom": -3.119, "structure_is_from": "the Materials Project"}, {"formula": "H2O", "space_group": "Cmc2_1", "share_of_atoms": 0.188, "formation_energy_eV_per_atom": -1.094, "structure_is_from": "the Materials Project"}], "energy_above_that_mixture_meV_per_atom": -12}, "measured": ["Measured at 293 K: a = 6.963 Å, b = 9.067 Å and c = 12.269 Å (Steciuk et al., RSC Advances, 2019; COD 7232933). The relaxed volume is 3.0% larger. In the measured cell, the relaxed fractional coordinates put every atom but H within 0.07 Å of its measured place, and every H within 0.30 Å. A measured place of H is often rough, above all where it was found with X-rays, which hardly see H and put it too near the atom that it is bonded to.", "Measured: volume 12.10 Å³/atom (293 K, diffraction)."], "structure": {"cell": {"a": 7.013, "b": 9.208, "c": 12.359}, "sites": [["U", "8f", 0, 0.1904, 0.0679], ["H", "8f", 0, 0.1007, 0.8366], ["P", "8f", 0, 0.0923, 0.3623], ["O", "8f", 0, 0.0621, 0.9094], ["O", "8f", 0, 0.0718, 0.6405], ["O", "8f", 0, 0.1571, 0.2489], ["O", "16g", 0.1723, 0.1551, 0.427]], "relaxed_in": "r²SCAN+U (U = 1 eV on uranium)", "before_relaxation": {"source": "a measured one from the Crystallography Open Database", "space_group": "Cmce", "cell": {"a": 6.963, "b": 9.067, "c": 12.269}, "sites": [["U", "8f", 0, 0.1976, 0.068], ["H", "8f", 0, 0.0689, 0.8405], ["P", "8f", 0, 0.0962, 0.3596], ["O", "8f", 0, 0.0564, 0.906], ["O", "8f", 0, 0.0738, 0.6374], ["O", "8f", 0, 0.1548, 0.247], ["O", "16g", 0.1716, 0.1621, 0.4247]]}}, "notes_on_the_results": {"notes": ["DFT reaches this structure both by itself and after a learned potential has taken the relaxation's first steps. No distortion of lower symmetry was looked for, except any that an order of spins or orbitals brings, so the crystal may be unstable against one.", "Through its 8 O, U shares edges with 3 U and 1 P, and corners with 4 P. Through its 4 O, P shares an edge with 1 U, and corners with 4 U.", "The formation energy is relative to uranium's fitted energy, H₂ molecules, black P (measured enthalpies usually start from red P or else from white P, which lies higher) and O₂'s fitted energy.", "The relaxed crystal is itself among the listed phases, and the Materials Project or the COD lists a sample in its space group.", "Occupations of the f shells' natural orbitals, out of 1 for each spin, with U = 1 eV on uranium: U, majority 0.99 × 2, 0.09 × 2, 0.06, 0.05, 0.04 and minority 0.07 × 2, 0.06, 0.05, 0.04, 0.03 × 2. These 5f orbitals are found without spin–orbit coupling, which would mix them, so the real states are combinations of them.", "The electrons with a U may settle in several states, and this is the lowest that a search found in this cell.", "Its band edges weren't searched for again with spin–orbit coupling, so its gap with that may be too wide."]}, "run_times": {"relaxation_and_ground_state": ["The learned potential PET-OMat, first guess at the structure, which DFT may not use (32 atoms): 11 s on 4 vCPUs (AMD EPYC).", "r²SCAN+U single point, 11 runs (32 atoms): from 21 s (18 k-points, spin-polarised, light settings) to 3.2 min (32 k-points, spin-polarised) on 4 vCPUs, summing to 11 min.", "r²SCAN+U single point, 12 runs (spin-polarised): from 28 s (32 atoms, 32 k-points, light settings) to 2.5 min (64 atoms, 48 k-points) on 16 vCPUs, summing to 12 min.", "r²SCAN+U search for the lowest filling of the orbitals, 3 runs (spin-polarised, light settings): from 30 s (32 atoms, 8 k-points) to 4.3 min (32 atoms, 12 k-points) on 4 vCPUs, summing to 5.4 min.", "r²SCAN+U relaxation, 2 runs (32 atoms, spin-polarised): 3.5 min (18 k-points, 10 steps) and 5.3 min (24 k-points, 9 steps) on 16 vCPUs (Intel Xeon).", "r²SCAN+U single point with band energies, 4 runs (64 atoms, spin-polarised): from 96 s (12 k-points, bands at 13 k-points) to 5.3 min (48 k-points, bands at 45 k-points) on 16 vCPUs (Intel Xeon), summing to 10 min.", "r²SCAN+U+SOC single point with band energies (64 atoms, 12 k-points, bands at 13 k-points): 23 min on 32 vCPUs (Intel Xeon).", "Together these used 22 vCPU-hours."]}}